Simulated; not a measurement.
{"property": "adsorption energy", "adsorbate": "O3", "adsorbate_name": "ozone", "adsorbate_formula": "O3", "surface": "bare anatase TiO₂(001)", "series": ["Adsorption of oxidants on bare anatase TiO₂(001), changing the oxidant", "Adsorption of O3 on bare TiO₂ and SrTiO₃, changing the form and face", "Adsorption of O3 on anatase TiO₂(001), changing how the surface is ended"], "definition": "The energy of the slab with one adsorbate, less those of the relaxed clean slab and the free adsorbate, so that a negative one means binding. It has no zero-point, thermal or spin–orbit term.", "method": "Plane-wave PAW DFT, with a dipole correction and Gaussian smearing of 0.01 eV, extrapolated to none. r²SCAN+rVV10 relaxed the slabs at a cutoff of 570 eV with a shifted 2×2 mesh. rev-vdW-DF2, RPBE-D3, HSE06-D3 and ωB97M-V are self-consistent single points on those structures, at 510 eV (570 for ωB97M-V). D3 is the dftd3 library's, with zero damping for RPBE and Becke–Johnson damping for HSE06. The free adsorbate is in a box, at Γ. The DFT code's cutoffs are the middle of a smooth edge, and its single points have its search for lower electronic states. The slab's runs have no spin, and that with the adsorbate was tested for a magnetic state.", "slab": "The slab was cut from the bulk crystal, with 4 trilayers, of which the lowest 2 are held. Its back is bare and relaxed. Its cell has 72 O and 36 Ti, and one adsorbate on one side, which is 0.78 per nm².", "search": "The learned potential PET-MAD with D3 proposed poses from 80 starts and 24 further moves, and a second search proposed other sites for a product. DFT took a few steps in 13 trials, and went on to relax 6. The search was for the whole molecule, and didn't look for its reactions, whose products may lie much lower. Starts were put in contact, so a barrier may lie between the gas and a structure here.", "known_errors": "Against 25 measured energies of small molecules on bare MgO, TiO₂ and ZnO, r²SCAN+rVV10 passed our check. It missed them by 0.12 eV on average (20% of their mean), always binding too strongly, and changes between like cases by 0.08 eV (23%). The other methods' errors in the energies were 9% in rev-vdW-DF2, 17% in RPBE-D3, 24% in HSE06-D3 and 19% in ωB97M-V. In 76 adsorptions of molecules on silicon and, less often, its oxide and nitride, mostly weak ones, the mean differences from our values corrected to CCSD(T) were 8% (0.05 eV) for r²SCAN+rVV10, 10% for rev-vdW-DF2, 12% for ωB97M-V, 15% for RPBE-D3 and 17% for HSE06-D3. In 70 random cases, two searches that were at least as thorough as this one differed by over 0.05 eV in five (by up to 1.2 eV, or about 50%), and in a sixth only one of them found a minimum with the molecule whole. So a lower structure is missed in a few per cent or more. In 25 cases, 1.3 to 2 times the area moved the energy by 0.02 eV on average (1%), and 0.19 at most. In 27 cases on nine crystalline faces, a slab half as thick again moved it by 0.01 eV on average (1%) and 0.08 at most, but on rutile TiO₂(110) the thickness moved it by up to 0.3 eV (12%).", "notes": ["This slab is the plain cut, which leaves out any reconstruction of the real clean face. An adsorbate can open its strained Ti–O–Ti bridges.", "The energies here count from a higher, metastable form."], "adsorption_energy_eV": {"r²SCAN+rVV10": -1.43, "rev-vdW-DF2": -1.08, "RPBE-D3": -0.67, "HSE06-D3": -1.42, "ωB97M-V": -1.43}, "agreement": "The 5 functionals agree on the sign. They span 0.76 eV, or 53% of r²SCAN+rVV10's value.", "lower_product_from_another_start": {"about": "So in r²SCAN+rVV10 the whole adsorbate is at best metastable. The barrier to this wasn't calculated and may be high, and other products may lie lower.", "binding": "It is split into O2 (bonded to the surface's O and Ti) and O (bonded to the surface's O and Ti). Within the adsorbate 1 O–O bond opened. Within the slab 1 Ti–O bond opened.", "energy_from_the_same_zero_eV": {"r²SCAN+rVV10": -2.15, "rev-vdW-DF2": -1.75, "RPBE-D3": -1.18, "HSE06-D3": -2.15, "ωB97M-V": -1.96}}, "in_r²SCAN+rVV10": {"geometry": {"about": "A bond here is a distance within 0.4 Å of the sum of two covalent radii, or 0.3 Å with H.", "binding": "1 of its O is bonded to 1 Ti of the surface; 1 of its O is bonded to 1 O of the surface. Within the slab 1 Ti–O bond opened.", "bonds_to_the_surface": {"adsorbate O (which had bonds to 1 O) to surface Ti (which had bonds to 5 O)": {"ang": [1.86], "bond_index_ICOBI": [0.86]}, "adsorbate O (which had bonds to 1 O) to surface O (which had bonds to 2 Ti)": {"ang": [1.45], "bond_index_ICOBI": [0.93]}}, "height_of_its_lowest_O_over_the_outermost_O_ang": 0.66, "its_most_changed_bonds_free_and_adsorbed_ang": {"O–O": [[1.257, 1.442], [1.257, 1.369]]}, "largest_move_in_the_slab_but_for_H_ang": {"O": 2.1}, "shortest_distance_to_its_periodic_images_ang": 9.77}, "parts_of_the_energy_eV": {"straining_the_slab": 2.59, "straining_the_adsorbate": 1.03, "joining_the_two_in_those_shapes": -5.05}, "rVV10's_term_within_the_whole_eV": -0.17, "bader_charges_e": {"net_on_the_adsorbate's_atoms": -0.59, "at_its_closest_bonds_before_and_after": {"surface Ti (which had bonds to 5 O)": [2.29, 2.29], "adsorbate O (which had bonds to 1 O)": [-0.12, -0.56], "surface O (which had bonds to 2 Ti)": [-1.1, -0.55]}}, "dipole_of_the_free_adsorbate_debye": 0.65, "shift_of_the_vacuum_level_on_adsorption_eV": 0.55, "vibrations": {"about": "Harmonic and unscaled. The slab is fixed but for atoms bonded to the adsorbate (unless 6.5 or more times as heavy as their partner), so some modes are partly the slab's. The zero-point change is with all of it fixed. The adsorbed list has only modes with over 12% of their kinetic energy on the adsorbate. Modes against the surface are rough, and those under 100 cm⁻¹ aren't listed.", "free_per_cm": [1244, 1152, 749], "adsorbed_per_cm": [946, 789, 668, 637, 570, 509, 376, 260, 194, 168, 123, 105], "change_of_zero_point_energy_on_adsorption_eV": 0.05}, "other_relaxed_structures": [{"binding": "1 of its O is bonded to 1 Ti of the surface; 1 of its O is bonded to 1 O and 1 Ti of the surface. Within the slab 1 Ti–O bond opened.", "closest_bonds": ["adsorbate O (which had bonds to 1 O) to surface Ti (which had bonds to 5 O), 1.91 Å", "adsorbate O (which had bonds to 1 O) to surface Ti (which had bonds to 5 O), 2.19 Å"], "energy_from_the_same_zero_eV": -1.33}], "structure": {"about": "In Å, from the slab's nearest atom, with z along the outward normal.", "cell_ang": [[11.325, 0.0, 0.0], [0.0, 11.325, 0.0], [0.0, 0.0, 25.0]], "adsorbate": ["O 0.90 1.13 -0.07", "O 0.26 2.21 0.46", "O -0.77 2.59 -0.47"], "nearest_atoms_of_the_slab": ["O 0.00 0.00 0.00", "Ti -0.32 3.82 -1.79", "O -2.20 3.61 -2.23", "O 1.56 -0.39 -2.19", "Ti -0.28 -0.76 -1.68", "O 3.48 1.59 -1.33", "O 1.53 3.45 -2.14", "O -0.28 5.50 -1.15", "O -0.31 3.43 -3.76", "O -4.04 1.63 -1.33", "Ti 3.48 -0.53 -1.84", "O -2.11 -0.32 -2.14", "Ti -4.08 3.29 -1.85", "Ti 3.46 3.26 -1.84"]}}, "orbital_levels_from_the_vacuum_eV": {"about": "A thin slab's edges differ from a thick crystal's, and may be those of either face. An empty level within 1.2 eV of the vacuum is left out.", "r²SCAN+rVV10": {"clean_slab_over_the_whole_zone": {"highest_filled": -6.82, "lowest_empty": -4.43}, "free_adsorbate": {"highest_filled": -8.2, "lowest_empty": -6.0}, "clean_slab_on_the_mesh": {"highest_filled": -6.86, "lowest_empty": -4.22}, "with_the_adsorbate_on_the_mesh": {"highest_filled": -6.91, "lowest_empty": -4.78, "shares_of_those_on_the_adsorbate": [0.62, 0.0]}}, "HSE06": {"clean_slab_over_the_whole_zone": {"highest_filled": -7.5, "lowest_empty": -3.97}, "free_adsorbate": {"highest_filled": -9.38, "lowest_empty": -5.45}, "clean_slab_on_the_mesh": {"highest_filled": -7.55, "lowest_empty": -3.75}, "with_the_adsorbate_on_the_mesh": {"highest_filled": -7.78, "lowest_empty": -4.39, "shares_of_those_on_the_adsorbate": [0.62, 0.0]}}}, "runs_below": "They are those on the slab with its adsorbate, and any that ran out of memory. The references' had like inputs, and are left out with their warnings. The first steps were stopped after six on purpose, which the DFT code can call a failure.", "run_times": ["search for poses with the learned potential PET-MAD-S 1.6.0 and D3 (111 atoms): 831 s on 16 vCPUs (AMD EPYC).", "r²SCAN+rVV10 first steps from several poses in the DFT code, 4 runs (111 atoms): 427 to 2,379 s each on 8 vCPUs (AMD EPYC, Intel Xeon).", "r²SCAN+rVV10 relaxation, 5 runs (111 atoms): 205 to 647 s each on 8 vCPUs (AMD EPYC, Intel Xeon).", "relaxations with a learned potential, and not DFT (111 atoms): 22 s on one shared H100.", "r²SCAN+rVV10 forces at displaced structures, for vibrations, in the DFT code (111 atoms): 2,166 s on 8 vCPUs (Intel Xeon).", "r²SCAN+rVV10 single point, 4 runs (111 atoms): 306 to 1,293 s each on 16 vCPUs (AMD EPYC, Intel Xeon).", "rev-vdW-DF2 and RPBE single points, 2 runs (111 atoms): 134 to 149 s each on 8 vCPUs (Intel Xeon).", "run in the DFT code that needed more memory, 4 runs: 523 to 2,012 s each on 8 vCPUs (AMD EPYC).", "HSE06 single point, 2 runs (111 atoms): 596 to 845 s each on 16 vCPUs (AMD EPYC).", "ωB97M-V single point, 2 runs (111 atoms): 4,114 to 8,898 s each on 16 vCPUs (AMD EPYC, Intel Xeon)."]}